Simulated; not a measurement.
{"formula": "Sn3Ir2Se3", "space_group": "R-3", "property": "effective masses", "method": {"name": "r²SCAN without spin–orbit coupling or phonons, as the bare bands' conductivity masses, averaged over each edge's carriers at 300 K", "program": "The DFT code and BoltzTraP2 26.3.1", "known_error": "In our tests against HSE06 with spin–orbit coupling, r²SCAN's mean masses were 8% off for the electrons of 12 semiconductors and 13% off for the holes of nine, which were mostly too light."}, "notes": ["A carrier's mass is the harmonic mean over directions.", "The distance to the next band is the least at one k-point, among the states within 0.1 eV of the edge.", "Spin–orbit coupling on its heavy atoms can change the masses markedly."], "structure": {"cell": {"a": 12.751, "c": 15.641}, "sites": [["Sn", "18f", 0.0103, 0.1716, 0.3396], ["Sn", "18f", 0.0608, 0.605, 0.6067], ["Ir", "6c", 0, 0, 0.2462], ["Ir", "18f", 0.0004, 0.5002, 0.7549], ["Se", "18f", 0.0173, 0.1812, 0.8344], ["Se", "18f", 0.0523, 0.6009, 0.1005]], "relaxed_in": "r²SCAN", "starting_structure": "a calculated one from the Materials Project"}, "values": {"electron_mass_mₑ": 0.36, "electron_masses_by_direction_mₑ": {"in the ab plane": 0.39, "along c": 0.31}, "electron_density_of_states_mass_mₑ": 0.69, "effective_density_of_conduction_states_at_300_K_per_cm3": 1.4e+19, "conduction_bottom_at": "Γ", "distance_to_the_next_conduction_band_eV": 0.0, "hole_mass_mₑ": 0.15, "hole_masses_by_direction_mₑ": {"in the ab plane": 0.15, "along c": 0.16}, "hole_density_of_states_mass_mₑ": 0.14, "effective_density_of_valence_states_at_300_K_per_cm3": 1.3e+18, "valence_top_at": "Γ", "distance_to_the_next_valence_band_eV": 0.66}, "ground_state": {"method": "r²SCAN", "program": "dft", "energy_above_hull_meV_per_atom": 0, "magnetic_order": "none"}, "notes_on_the_results": {"notes": ["Two bands meet at the conduction bottom.", "The remaining notes are on the crystal's structure and ground state.", "At its size, the gap in r²SCAN is typically 20 to 40% too narrow, by our tests, and can be under half the real one."]}, "run_times": {"this_property": ["r²SCAN single point with band energies, 6 runs (32 atoms, 32 k-points): from 23 s (bands at 15 k-points) to 7.8 min (bands at 320 k-points) on 16 vCPUs, summing to 27 min.", "BoltzTraP2, band interpolation and Boltzmann transport (32 atoms, 4 bands, 632 irreducible k-points): 9 s on 4 vCPUs (AMD EPYC).", "Together these used 7.3 vCPU-hours."]}}